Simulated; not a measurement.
{"formula": "MnFeF4", "space_group": "P2_1/c", "property": "band gap", "method": {"name": "HSE06, without phonons or spin–orbit coupling", "program": "dft", "known_error": "In our tests on 44 magnetic insulators of 3d metals, HSE06 missed the measured gap, mostly an edge of absorption, by 0.7 eV on average, and was usually too wide."}, "notes": ["Excitations within a partly filled d shell can absorb light far below this gap.", "Coordinates of k are in the reciprocal axes of the conventional cell.", "The remaining notes are on the crystal's structure and ground state.", "r²SCAN+U can choose the wrong magnetic order, or give one to a crystal that really has none."], "values": {"band_gap_eV": 3.58, "gap_type": "indirect", "valence_top_at": "zone-boundary point k = (0.5, 0.5, 0)", "conduction_bottom_at": "Γ", "least_direct_gap_eV": 3.62, "least_direct_gap_at": "Γ", "sizes_of_the_largest_moments_within_atomic_spheres_μB": {"Mn": 4.25, "Fe": 3.47}}, "structure": {"cell": {"a": 5.828, "b": 4.805, "c": 5.832, "beta": 110.69}, "sites": [["Mn", "2a", 0, 0, 0], ["Fe", "2d", 0.5, 0, 0.5], ["F", "4e", 0.1529, 0.1883, 0.3489], ["F", "4e", 0.3533, 0.7039, 0.6501]], "relaxed_in": "r²SCAN+U (U = 1.7 eV on Mn and 2.5 eV on Fe)", "starting_structure": "a guess, made by putting other elements into another crystal's structure, and relaxing or resizing it with learned potentials"}, "ground_state": {"method": "r²SCAN+U", "program": "dft", "energy_above_hull_meV_per_atom": 2, "band_gap_eV": 2.88, "magnetic_order": "antiferromagnetic"}, "run_times": {"this_property": ["HSE06 single point with band energies (12 atoms, 75 k-points, bands at 7 k-points, spin-polarised): 43 s on 16 vCPUs (AMD EPYC)."]}}